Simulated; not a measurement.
{"formula": "CaCuP", "space_group": "P6_3/mmc", "property": "electron–phonon coupling and superconductivity", "method": {"name": "An attempt at harmonic phonons and their coupling to the electrons by linear response in r²SCAN, without spin–orbit coupling, and then at the isotropic Eliashberg equations, with an assumed μ* of 0.13, the conventional value (arXiv:cond-mat/9604124), which we take at the phonons' root mean square energy", "program": "dft"}, "notes": ["The DFT code relaxed the crystal again in r²SCAN, where its volume is the same. Linear response gave its harmonic phonons and their coupling to the electrons, on a mesh that stands for a supercell 12 Å wide. The electrons' smearing of 0.4 eV, with which the phonons were calculated, can hide a weak charge-density wave. For the sums over the Fermi surface, the phonons and their coupling were interpolated onto a much denser mesh."], "caution": "Some of these results are doubtful; see the notes after them.", "structure": {"cell": {"a": 4.01, "c": 7.895}, "sites": [["Ca", "2a", 0, 0, 0], ["Cu", "2c", "1/3", "2/3", 0.25], ["P", "2d", "1/3", "2/3", 0.75]], "relaxed_in": "r²SCAN", "starting_structure": "a calculated one from the Materials Project"}, "values": {"electron_phonon_coupling_lambda": null, "superconducting_temperature_K": null}, "ground_state": {"method": "r²SCAN", "program": "dft", "energy_above_hull_meV_per_atom": 0, "magnetic_order": "none"}, "notes_on_the_results": {"notes": ["No value is given. It is a semimetal or a poor metal, with a plasma energy of 0.4 eV in r²SCAN, whose few carriers depend too much on the functional and the mesh.", "The run's numbers follow all the same. They may be far off.", "Coupling: λ = 0.05, with 0.03 states per eV per atom at r²SCAN's Fermi level. The phonons that couple have a logarithmic mean of 19.5 meV and a root mean square of 24.2 meV, so λ⟨ω²⟩ = 27 meV². That product goes inversely as the mass of the atoms that move, so it weighs light atoms most, and compares the strength of scattering only between crystals of like masses. The highest phonon is 43.8 meV.", "Phonons under 21.6 meV give half of λ. By wavevector, the 1% of the zone that couples most strongly gives half. The three lowest of the 18 branches give 18%. By the atoms that move, Ca gives 0.01, Cu gives 0.01 and P gives 0.02.", "Transition: the isotropic Eliashberg equations give none down to 0.1 K with an assumed repulsion of μ* = 0.13, or even 0.10.", "The coupling makes the electrons 1 + λ = 1.05 times as heavy, and with that their heat capacity over the temperature is γ = 0.24 mJ/(mol K²) per formula unit. The bands alone give a plasma energy of E = 0.4 eV and a Fermi speed of v = 0.17 × 10⁶ m/s, in the mean over directions. With no isotropic transition, no gap, penetration depth or coherence length is given.", "With an eighth of the points on the mesh for the Fermi surface, λ comes out 4% higher. The density of states on the mesh for the Fermi surface is 56% above the converged one, so λ is probably about as much too high. The figure that is given for the states at the Fermi level is the converged one, and not the mesh's. The phonons' own mesh wasn't refined. At q = (0.5, 0, 0) and q = (0.5, 0, 0.5) in the reciprocal axes of the cell that is given, where a distortion would double the primitive cell, the phonons are merely interpolated, so an instability there could be missed.", "The remaining notes are on the crystal's structure and ground state.", "The ground state's bands, in r²SCAN, touch or overlap only slightly, and that functional can close a real gap."], "on_the_method": {"known_error": "In our tests on 39 superconductors it gave 0.3 to 5.5 times the measured transition temperature, and typically 1.3 times, on 20 its λ was typically 1.5 times the value inferred from experiment, and a few metals that hardly superconduct, or don't, got transitions of up to 12 K. Those runs had passed the checks that this one failed."}}, "run_times": {"this_property": ["r²SCAN single point, 2 runs (6 atoms): 4 s (108 k-points) and 7 s (1,008 k-points) on 4 vCPUs (AMD EPYC).", "r²SCAN relaxation (6 atoms, 405 k-points, 2 steps): 7 s on 4 vCPUs (AMD EPYC).", "r²SCAN DFPT electron–phonon coupling with its ground state, Boltzmann resistivity and Eliashberg equations (6 atoms, 486 k-points, 18-point q-mesh, 9,216-point fine k- and q-mesh): 8.9 min on 60 vCPUs (Intel Xeon).", "Together these used 8.9 vCPU-hours."]}}